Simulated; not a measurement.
{"formula": "Sc2V2O7", "space_group": "Fd-3m", "property": "effective masses", "method": {"name": "r²SCAN+U without spin–orbit coupling or phonons, as the bare bands' conductivity masses, averaged over each edge's carriers at 300 K", "program": "The DFT code and BoltzTraP2 26.3.1"}, "notes": ["The distance to the next band is the least at one k-point, among the states within 0.1 eV of the edge.", "A density-of-states mass is that of one band with both spins which would hold as many carriers.", "The moments are held in their order, which a real crystal may have lost at 300 K. Another order, even of nearly the same energy, can halve or double a heavy mass.", "These masses can depend strongly on the U, and with the same U two codes differed by a quarter in one of our tests. Real carriers in such a crystal may hop as small polarons, which are left out.", "The remaining notes are on the crystal's structure and ground state.", "r²SCAN+U can choose the wrong magnetic order, or give one to a crystal that really has none.", "A U can give moments to a compound with one d electron that really has none, as it does the metal SrVO₃, and VO₂, whose ions really pair."], "caution": "Some of these results are doubtful; see the notes after them.", "values": {"electron_mass_mₑ": 0.59, "electron_density_of_states_mass_mₑ": 0.57, "effective_density_of_conduction_states_at_300_K_per_cm3": 1.1e+19, "conduction_bottom_at": "Γ", "distance_to_the_next_conduction_band_of_its_spin_eV": 0.0, "distance_to_the_conduction_bottom_of_the_other_spin_eV": 0.94, "hole_mass_mₑ": 4.0, "hole_density_of_states_mass_mₑ": 7.1, "effective_density_of_valence_states_at_300_K_per_cm3": 4.7e+20, "valence_top_at": "X", "distance_to_the_next_valence_band_of_its_spin_eV": 0.0, "distance_to_the_valence_top_of_the_other_spin_eV": 1.11}, "structure": {"origin_choice": 2, "cell": {"a": 9.694}, "sites": [["Sc", "16c", 0, 0, 0], ["V", "16d", 0.5, 0.5, 0.5], ["O", "8a", 0.125, 0.125, 0.125], ["O", "48f", 0.4128, 0.125, 0.125]], "relaxed_in": "r²SCAN+U (U = 1 eV on V)", "starting_structure": "a calculated one from the Alexandria database"}, "ground_state": {"method": "r²SCAN+U", "program": "dft", "energy_above_hull_meV_per_atom": 56, "magnetic_order": "ferromagnetic"}, "notes_on_the_results": {"notes": ["Two bands of one spin meet at the conduction bottom.", "Two bands of one spin meet at the valence top.", "The gap of these bands, 0.62 eV, is well under HSE06's, 2.16, but HSE06 can overstate the gaps of such compounds, so either may be the nearer.", "The remaining notes are on the crystal's structure and ground state.", "Another structure of this formula, one from the Materials Project in space group C2/m, lies 38 meV per atom below the crystal.", "The gap depends on the magnetic order: on the k-points of the final runs in r²SCAN+U, an order with opposed spins at +5.1 meV per V has a gap about 0.4 eV wider than the given order's."], "on_the_method": {"known_error": "We have no test on magnets or on bands as narrow as its holes', whose masses depend strongly on the functional and the U, and whose real carriers often hop as small polarons."}}, "run_times": {"this_property": ["r²SCAN+U single point with band energies, 6 runs (22 atoms, 6×6×6 k-mesh, spin-polarised): from 10 s (bands at 16 k-points) to 43 s (bands at 320 k-points) on 16 vCPUs (AMD EPYC), summing to 2.4 min.", "BoltzTraP2, band interpolation and Boltzmann transport (22 atoms, 6 bands, 177 irreducible k-points): 12 s on 4 vCPUs (AMD EPYC).", "Together these used 39 vCPU-minutes."]}}